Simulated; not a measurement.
{"material": "amorphous Ge₆Se₉₄", "family": "selector and phase-change alloys", "design": {"base": "Se", "second": "Ge", "second_percent": 6, "third": null, "third_percent": 0, "fourth": null, "fourth_percent": 0}, "nominal_atomic_percent": {"Ge": 6.0, "Se": 94.0}, "method": "One cell of this glass, which learned potentials quenched from the melt and DFT then relaxed. One cell's values scatter about the glass's. The melts were cooled under a load, which was chosen to bring six trial glasses near their measured densities. So fast a quench leaves more disorder than a real glass has, and the composition may really crystallise or unmix. VASP then calculated the cells in r²SCAN+rVV10 at one k-point, without spin. A learned potential proposes how the ions follow a strain or a field, and directions in which it slides are pinned. That can leave one cell's modulus a fifth too high. The moduli are Voigt's averages, an upper bound. Neighbours are counted within 0.4 Å of the sum of their covalent radii but not across four-membered rings, and their means are over the atoms. The mean bond length averages each kind of bond's median. The formation energy is from the elements' crystals and molecules, with no correction. The electrons' responses are plain r²SCAN's. The spectrum is of independent electrons on a finer mesh, with the empty bands raised by HSE06's shift. Tauc's line is fitted where α is 100,000 to 400,000 per cm. The index is at 1550 nm, from that spectrum alone. The index leaves out the defects' absorption, below the Tauc gap or under 0.25 eV in r²SCAN. A nearly gapless cell's index can be a fifth from the others'.", "check_against_measurements": {"summary": "Against measurements on chalcogenide films and glasses, this method's mean error, and its root-mean-square error in a change, were: density 3% low and 4% (32 cases, and 1 with no value); Young's modulus 14% low and 20% (32 cases); index 7% high and 11% (18 cases); dielectric constant κ 4% high and 24% (8 cases, and 2 with no value); Tauc gap 22% low and 29% (27 cases). Over amorphous materials of all sorts, they were 1% high and 2% for 50 bond lengths, and 1% high and 13% for 53 coordination numbers. Between like materials the Tauc gap did no better than predicting no change. There were too few cases to judge dielectric constant κ. No formation energy or thermal conductivity was compared.", "properties": {"density": {"bar": "met", "least_change_taken_as_resolved": "10%"}, "Young's modulus": {"bar": "missed, with an error in a change of 20%, against a bar of 13% and 44% for predicting no change", "least_change_taken_as_resolved": "22%"}, "refractive index": {"bar": "missed, with an error in a change of 11%, against a bar of 3.5% and 22% for predicting no change", "least_change_taken_as_resolved": "13%"}, "mean bond length": {"bar": "missed, with an error in a change of 2.7% among films, against a bar of 2% and 22% for predicting no change", "least_change_taken_as_resolved": "4%"}, "mean coordination number": {"bar": "missed, with an error in a change of 13% (15% among films), against a bar of 10% and 69% for predicting no change", "least_change_taken_as_resolved": "17%"}}, "failed": {"Tauc gap, between like materials": "an error in a change of 29%, against a bar of 9% and 24% for predicting no change"}}, "atoms_in_the_cell": {"Ge": 6, "Se": 94}, "density_g_per_cm3": 4.185, "youngs_modulus_gpa": 11.752, "mean_coordination": 2.12, "mean_bond_length_angstrom": 2.364, "formation_energy_ev_per_atom": 0.033, "static_dielectric_constant": 7.569, "refractive_index": 2.571, "tauc_gap_ev": 1.549, "bulk_modulus_gpa": 10.595, "shear_modulus_gpa": 4.468, "electronic_dielectric_constant": 6.504, "hse06_gap_between_levels_at_gamma_ev": 1.907, "failures": [], "structure_from_the_learned_potential": {"cubic_cell_side_angstrom": 14.591, "positions_angstrom": {"Ge": [[4.171, 11.337, 12.248], [8.539, 2.588, 11.207], [8.734, 5.712, 9.25], [13.278, 4.368, 4.105], [10.834, 1.88, 0.448], [11.733, 1.051, 3.263]], "Se": [[1.69, 6.583, 11.927], [4.582, 3.077, 12.423], [1.161, 1.097, 12.223], [7.928, 6.486, 7.163], [10.757, 4.027, 13.981], [1.301, 13.721, 5.418], [7.599, 12.247, 3.204], [2.129, 0.575, 7.114], [12.98, 4.827, 1.751], [11.085, 5.271, 9.072], [4.388, 6.636, 9.417], [3.01, 9.733, 13.62], [1.41, 13.27, 0.287], [6.525, 8.316, 13.722], [11.731, 5.667, 5.332], [7.933, 0.249, 5.655], [8.993, 9.779, 5.688], [11.307, 13.478, 4.101], [9.87, 0.453, 13.339], [4.362, 0.971, 6.753], [13.822, 11.183, 9.858], [0.443, 11.215, 0.741], [14.039, 7.265, 7.924], [5.45, 13.887, 8.191], [0.446, 6.245, 13.967], [10.216, 11.209, 9.073], [4.057, 3.765, 2.51], [1.778, 2.269, 10.294], [2.778, 14.044, 2.057], [5.67, 9.987, 10.99], [10.987, 3.008, 8.544], [2.737, 10.397, 3.729], [5.397, 2.203, 1.321], [12.015, 7.476, 3.873], [7.131, 10.741, 1.448], [6.861, 11.929, 10.352], [9.622, 1.837, 2.485], [7.296, 12.094, 14.128], [13.397, 7.722, 10.132], [4.424, 4.978, 7.854], [7.863, 2.545, 6.244], [9.01, 11.318, 11.045], [7.378, 3.797, 9.545], [5.512, 10.72, 5.779], [13.102, 13.589, 12.687], [2.89, 8.189, 2.977], [4.27, 7.863, 12.966], [8.634, 4.756, 3.25], [14.585, 13.239, 9.13], [10.129, 14.105, 6.061], [14.147, 2.567, 9.446], [10.954, 13.045, 13.686], [3.835, 1.735, 14.223], [10.075, 6.902, 12.411], [10.785, 1.968, 10.649], [5.136, 1.476, 10.79], [6.903, 3.633, 4.412], [8.296, 7.012, 3.824], [10.272, 9.783, 14.519], [1.571, 4.3, 14.513], [14.484, 10.763, 6.386], [12.954, 2.164, 4.969], [1.225, 0.49, 3.491], [12.591, 13.957, 8.003], [7.488, 11.068, 6.981], [2.083, 4.313, 7.909], [11.209, 6.383, 1.938], [14.0, 11.528, 12.244], [2.499, 7.743, 6.482], [10.848, 13.539, 9.441], [3.857, 12.29, 8.63], [9.699, 8.108, 7.12], [4.007, 7.096, 4.736], [11.864, 9.841, 1.661], [0.747, 8.561, 11.164], [7.182, 0.656, 11.554], [11.361, 8.831, 12.622], [8.36, 7.399, 10.867], [3.847, 8.635, 8.087], [6.923, 6.577, 0.586], [0.424, 10.719, 4.094], [1.757, 3.436, 5.782], [13.783, 4.07, 11.21], [0.953, 5.105, 4.318], [5.175, 12.963, 13.692], [13.921, 2.557, 12.987], [8.518, 3.795, 13.32], [5.569, 12.562, 4.282], [12.991, 8.976, 6.713], [2.813, 12.654, 10.74], [3.575, 5.306, 0.882], [6.295, 7.457, 2.702], [12.911, 11.912, 1.678], [12.932, 1.046, 1.211]]}}, "structure_relaxed_by_dft": {"cubic_cell_side_angstrom": 14.609, "positions_angstrom": {"Ge": [[4.293, 11.385, 12.389], [8.524, 2.688, 11.227], [8.865, 5.816, 9.251], [13.332, 4.338, 4.094], [10.734, 1.909, 0.606], [11.842, 0.997, 3.354]], "Se": [[1.833, 6.74, 11.976], [4.714, 3.13, 12.566], [0.978, 0.919, 12.229], [7.967, 6.611, 7.21], [10.625, 4.046, 14.143], [1.467, 13.612, 5.172], [7.574, 12.323, 3.149], [1.933, 0.448, 6.967], [12.998, 4.798, 1.732], [11.175, 5.254, 9.024], [4.234, 6.882, 9.392], [3.338, 9.767, 13.889], [1.426, 12.88, 0.107], [6.775, 8.292, 13.757], [11.819, 5.672, 5.348], [7.933, 0.078, 5.766], [8.945, 9.885, 5.624], [11.406, 13.412, 4.146], [9.532, 0.593, 13.605], [4.151, 1.063, 7.026], [13.467, 11.167, 10.08], [0.366, 10.92, 0.795], [14.089, 7.38, 7.857], [5.26, 13.815, 8.227], [0.646, 6.41, 14.061], [10.118, 11.356, 8.76], [4.247, 3.869, 2.505], [1.65, 1.913, 10.242], [2.786, 13.807, 1.814], [5.744, 10.107, 10.992], [10.939, 2.965, 8.616], [2.797, 10.312, 3.531], [5.373, 2.046, 1.408], [12.067, 7.464, 3.842], [7.17, 10.72, 1.446], [6.937, 12.079, 10.392], [9.701, 1.841, 2.745], [7.42, 11.995, 14.108], [13.529, 7.572, 10.097], [4.315, 5.095, 7.983], [7.731, 2.328, 6.443], [9.114, 11.288, 10.839], [7.398, 3.991, 9.602], [5.412, 10.696, 5.626], [12.762, 13.837, 12.712], [3.02, 8.108, 2.82], [4.51, 7.932, 13.0], [8.492, 4.683, 3.513], [14.603, 12.806, 8.963], [10.205, 14.097, 6.079], [14.067, 2.523, 9.489], [10.673, 13.187, 13.772], [3.858, 1.705, 14.287], [10.209, 6.86, 12.459], [10.788, 2.09, 10.792], [5.101, 1.632, 10.826], [6.769, 3.513, 4.645], [8.23, 6.976, 4.001], [10.293, 9.859, 14.377], [1.737, 4.429, 14.506], [0.131, 10.846, 6.256], [13.162, 2.113, 4.994], [1.315, 0.364, 3.219], [12.692, 14.036, 7.977], [7.336, 11.088, 6.9], [2.002, 4.361, 7.931], [11.203, 6.314, 1.984], [13.745, 11.771, 12.392], [2.43, 7.776, 6.337], [10.974, 13.572, 9.399], [3.634, 12.313, 8.827], [9.704, 8.282, 7.119], [3.992, 7.002, 4.703], [11.603, 10.026, 1.711], [0.776, 8.633, 11.16], [7.212, 0.706, 11.333], [11.561, 8.756, 12.709], [8.597, 7.516, 10.87], [3.776, 8.787, 7.885], [7.064, 6.582, 0.668], [0.485, 10.623, 3.9], [1.79, 3.561, 5.766], [13.956, 4.082, 11.259], [0.962, 5.168, 4.235], [5.381, 13.07, 13.694], [13.934, 2.588, 13.024], [8.396, 3.761, 13.406], [5.495, 12.575, 4.151], [13.111, 9.279, 6.822], [2.719, 12.609, 11.015], [3.883, 5.267, 0.713], [6.336, 7.515, 2.742], [12.879, 11.94, 1.472], [12.855, 0.994, 1.199]]}}, "run_times": ["melt and quench on a learned NEP in LAMMPS, and an anneal on PET-MAD-S 1.6, 6 runs (100 atoms): 904 to 954 s each on 4 vCPUs (AMD EPYC).", "r²SCAN+rVV10 relaxation in VASP, 6 runs (100 atoms): 637 to 1,082 s each on 16 vCPUs (AMD EPYC, Intel Xeon).", "r²SCAN response to a field in VASP, 2 runs (100 atoms): 2,117 to 2,390 s each on 16 vCPUs (AMD EPYC).", "r²SCAN+rVV10 force constants in VASP, 2 runs (100 atoms): 416 to 442 s each on 16 vCPUs (Intel Xeon).", "r²SCAN+rVV10 elastic constants in VASP, 6 runs (100 atoms): 895 to 1,852 s each on 16 vCPUs (AMD EPYC, Intel Xeon).", "HSE06 levels in VASP, 4 runs (100 atoms): 162 to 1,899 s each on 16 vCPUs (AMD EPYC, Intel Xeon).", "r²SCAN optical spectrum in VASP, 4 runs (100 atoms): 315 to 759 s each on 16 vCPUs (AMD EPYC, Intel Xeon).", "r²SCAN response to a field in VASP, with no result, 2 runs: 88 to 89 s each on 16 vCPUs (Intel Xeon)."]}